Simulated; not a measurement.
{"formula": "Ba2TmReO6", "space_group": "Fm-3m", "property": "magnetic moments under pressure", "method": {"name": "r²SCAN, from cells of slightly less and more volume with the shape and atoms relaxed, at 0 K", "program": "our DFT code", "known_error": "In our tests of r²SCAN on three strongly magnetic metals, the net moment's fall with pressure was within 12% of the measured one in two of them, but three times too small in YFe₂, and in 29 crystals whose d ln m/d ln V was 1 or more, another meta-GGA found no magnetic order in half, and typically differed by a factor of two in the rest; none of those tests used our PAW files with 4f in the core."}, "notes": ["The values leave out spin–orbit coupling.", "The remaining notes are on the crystal's structure and ground state.", "Tm is calculated as trivalent, with its 4f electrons held in the core, so their moment and levels are left out. Its PAW file is pslibrary's, regenerated with an added f projector that was set by agreement with VASP.", "Without a U, r²SCAN can turn an insulating oxide or halide with moments into a metal.", "The ground state's values with spin–orbit coupling are our DFT code's without it, plus the changes that VASP finds in r²SCAN, since our DFT code can't add it with our PAW files that hold 4f electrons in the core.", "The magnetic orders were compared without spin–orbit coupling, which is strong on Re, and can change which is lowest.", "r²SCAN can give a metal moments that are too large, or that the real one lacks, and can choose the wrong order."], "caution": "The crystal's structure or ground state is in some doubt; see the notes after the results.", "values": {"log_moment_slope_with_log_volume": 0.07, "hydrostatic_bulk_modulus_GPa": 161}, "structure": {"cell": {"a": 8.321}, "sites": [["Ba", "8c", 0.25, 0.25, 0.25], ["Tm", "4a", 0, 0, 0], ["Re", "4b", 0.5, 0.5, 0.5], ["O", "24e", 0.2634, 0, 0]], "relaxed_in": "r²SCAN", "starting_structure": "a calculated one from the Materials Project"}, "ground_state": {"method": "r²SCAN", "program": "our DFT code", "energy_above_hull_meV_per_atom": 0, "magnetic_order_without_4f_moments": "ferromagnetic", "kind_of_order_is_decided_in_this_method": false}, "notes_on_the_results": {"notes": ["With 2% less and more volume (steps of 0.02 in ln V), and the shape and atoms relaxed, in the same magnetic order, the pressure changes by +3.37 and −3.08 GPa, which is a bulk modulus of 161 GPa.", "The integral of the spin density's size, which is 0.21 μB per atom, changes by −0.15% when squeezed and by +0.15% when stretched, so d ln m/d ln V is 0.07. The net moment doesn't change.", "The remaining notes are on the crystal's structure and ground state.", "The magnetic order is undecided, since the lowest states are too close to rank with confidence.", "The Re ions lie on a symmetry axis and, by a rough count from the net moment, may have their d level partly filled. Uniform strains that split it led to no clearly lower state, but no run started from a Jahn–Teller distortion that alternates from ion to ion. So r²SCAN could have missed a gap that needs such a distortion, or an order of the orbitals or charges.", "Spin–orbit coupling takes the ground state's density of states at the Fermi level from 0.40 to 0.24 per eV per atom."]}, "run_times": {"this_property": ["Our DFT code, r²SCAN relaxation in a fixed cell, 3 runs (10 atoms, 9×9×9 k-mesh, spin-polarised): from 11 s (1 step) to 16 s (3 steps) on 16 vCPUs (AMD EPYC), summing to 41 s."]}}